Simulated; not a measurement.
{"formula": "V4AlSn", "space_group": "P4/mmm", "property": "magnetic ordering temperature, exchange couplings and magnons", "method": {"name": "r²SCAN linear response, with a classical Monte Carlo", "program": "The DFT code and UppASD 6.0.2"}, "notes": ["The spins are turned slightly, with all the electrons free to relax, and the energy is mapped on E = −Σ J e·e over pairs of unit vectors, so a positive J favours parallel spins.", "The model leaves out anisotropy, which can hold a collinear order against a small gain.", "The Curie–Weiss temperature is much rougher than an ordering temperature, and can have the wrong sign where couplings compete.", "A coupling's neighbours are the number of such pairs that an atom of its first site has, on average.", "An element's sites are numbered as they come in the structure.", "The values leave out spin–orbit coupling.", "The remaining notes are on the crystal's structure and ground state.", "r²SCAN can give a metal moments that are too large, or that the real one lacks, and can choose the wrong order."], "caution": "Some of these results are doubtful; see the notes after them.", "structure": {"cell": {"a": 3.242, "c": 8.763}, "sites": [["V", "2g", 0, 0, 0.3109], ["V", "2h", 0.5, 0.5, 0.1706], ["Al", "1a", 0, 0, 0], ["Sn", "1d", 0.5, 0.5, 0.5]], "relaxed_in": "r²SCAN", "starting_structure": "a calculated one from the Open Quantum Materials Database"}, "values": {"neel_temperature_K": null, "mean_field_temperature_K": null, "curie_weiss_temperature_K": 1260, "model_keeps_the_order": false, "magnon_bandwidth_meV": null, "mean_spins_with_what_they_induce_μB": {"V1": 1.82, "V2": 1.94}, "chief_couplings": [{"pair": "V1–V2", "distance_Å": 2.6, "neighbours": 4, "spins": "opposed", "J_meV": -32.8}, {"pair": "V1–V2", "distance_Å": 4.8, "neighbours": 4, "spins": "parallel", "J_meV": 39.6}, {"pair": "V1–V2", "distance_Å": 5.27, "neighbours": 8, "spins": "opposed", "J_meV": 8.6}, {"pair": "V2–V2", "distance_Å": 2.99, "neighbours": 1, "spins": "opposed", "J_meV": 134.8}, {"pair": "V2–V2", "distance_Å": 3.24, "neighbours": 4, "spins": "parallel", "J_meV": 50.9}, {"pair": "V2–V2", "distance_Å": 4.41, "neighbours": 4, "spins": "opposed", "J_meV": 57.5}, {"pair": "V1–V1", "distance_Å": 3.24, "neighbours": 4, "spins": "parallel", "J_meV": 16.0}, {"pair": "V1–V1", "distance_Å": 3.31, "neighbours": 1, "spins": "opposed", "J_meV": -28.7}, {"pair": "V1–V1", "distance_Å": 5.45, "neighbours": 1, "spins": "opposed", "J_meV": 12.4}]}, "ground_state": {"method": "r²SCAN", "program": "dft", "energy_above_hull_meV_per_atom": null, "magnetic_order": "antiferromagnetic"}, "notes_on_the_results": {"notes": ["The state that began with all its spins parallel has lost its moments, and lies 38 meV per spin above this order in r²SCAN, which is far more than parallel spins do in the model. So its spins don't follow the model, and none of these values can be relied on.", "In this calculation it is a metal.", "All of one atom's couplings add up to: V1 +285, V2 +97.8 meV. In such a sum each counts as positive where it favours this order. The model fades them out between 12 and 24 Å, and each sum is of the faded ones, though the chief couplings are given whole. In the model, parallel spins lie 61 meV per spin below this order, with the structure held.", "Cooled in UppASD, the model ends in a spiral or canted state, 150 meV per spin below this order. That gain is 61.6% of the cooled state's energy. In that state the V1–V2 pairs at 2.60 Å that are opposed in this order have a mean cosine of +0.90, and the V2–V2 pairs at 4.41 Å that are opposed in this order have a mean cosine of +0.81.", "In a classical Monte Carlo (UppASD) the cooled state orders at 1470 K, against 2380 K in mean field. Since that state isn't the collinear order that was calculated, neither of its temperatures is given as a value. Couplings from small turns may not hold so far from the calculated order, so they suggest only that turning some spins would lower it.", "The response is on a k-mesh of 972 points, with a smearing of 0.1 eV.", "A metal's distant couplings converge slowly. In our test on 142 metals of up to 16 atoms, by the force theorem, a k-mesh 1.5 times as fine, with the couplings faded out by 36 Å, changed the mean-field temperature by a median 1%. It changed those stiffnesses and magnon speeds that we would give as values by a median 3%, and one in ten by over 14%, and it reversed the order's stability against small turns in 9 of the metals.", "The remaining notes are on the crystal's structure and ground state.", "The energy above the hull isn't given, since it didn't pass our checks."]}, "run_times": {"this_property": ["r²SCAN single point (6 atoms, 144 k-points, spin-polarised, light settings): 19 s on 4 vCPUs (Intel Xeon).", "r²SCAN single point with exchange couplings (6 atoms, 972 k-points, spin-polarised): 8.9 min on 16 vCPUs (Intel Xeon).", "UppASD, classical Heisenberg Monte Carlo temperature scan with the model's ground state (4 spins and 5,040 couplings per cell, supercells of some thousands of spins): 28 min on 4 vCPUs (AMD EPYC).", "Together these used 4.3 vCPU-hours."]}}